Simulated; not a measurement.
{"formula": "CaPtAs", "space_group": "I4_1md", "property": "plasma frequency and Fermi velocity", "method": {"name": "r²SCAN", "program": "The DFT code and BoltzTraP2 26.3.1", "known_error": "In our tests on 28 metals, its plasma frequencies missed the measured ones by 13% in the median and were mostly too high, most of all in the magnets Fe and FeSn, at 1.7 and 2.6 times the measured."}, "notes": ["BoltzTraP2 interpolated the bands from 161 irreducible k-points. The sums over the Fermi surface are at 300 K, without spin–orbit coupling. The plasma frequency is Drude's, unscreened. All electrons are taken to have one mean free path λ, which isn't calculated. Correlations that make electrons heavier are left out.", "The remaining notes are on the crystal's structure and ground state.", "A crystal with this formula and space group has been made, but this one began from another, predicted structure, and needn't have the same arrangement of atoms."], "structure": {"cell": {"a": 4.138, "c": 14.906}, "sites": [["Ca", "4a", 0, 0, 0], ["Pt", "4a", 0, 0, 0.4174], ["As", "4a", 0, 0, 0.5805]], "relaxed_in": "r²SCAN", "starting_structure": "a calculated one from the Alexandria database"}, "values": {"plasma_frequency_eV": 3.86, "rms_fermi_velocity_1e5_m_per_s": 6.41, "resistivity_times_mean_free_path_1e-16_ohm_m2": 21.6, "lowest_plasma_frequency_eV": 3.42, "highest_plasma_frequency_eV": 4.06, "resistivity_times_mean_free_path_along_best_axis_1e-16_ohm_m2": 19.0, "resistivity_times_mean_free_path_along_worst_axis_1e-16_ohm_m2": 30.0}, "ground_state": {"method": "r²SCAN", "program": "dft", "energy_above_hull_meV_per_atom": 0, "magnetic_order": "none"}, "notes_on_the_results": {"notes": ["The plasma frequency is 4.06 eV in the ab plane and 3.42 along c, with a root mean square of 3.86. On their own k-mesh, these sums have 0.29 states per eV and atom at the Fermi level.", "The resistivity times λ is 19.0 × 10⁻¹⁶ Ω m² in the ab plane and 30.0 along c, with a harmonic mean of 21.6."]}, "run_times": {"this_property": ["r²SCAN single point with band energies, 2 runs (6 atoms, 400 k-points): 18 s (bands at 65 k-points) and 27 s (bands at 161 k-points) on 4 vCPUs (AMD EPYC).", "r²SCAN single point with band energies (6 atoms, 400 k-points, bands at 320 k-points): 14 s on 16 vCPUs (AMD EPYC).", "BoltzTraP2, band interpolation and Boltzmann transport, 2 runs (6 atoms, 5 bands): 7 s (65 irreducible k-points) and 7 s (161 irreducible k-points) on 4 vCPUs (AMD EPYC).", "Together these used 7.7 vCPU-minutes."]}}